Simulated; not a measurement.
{"formula": "Cu3Sn", "space_group": "Pmmn", "property": "dilute substitutional solute", "of": {"solute": "Y"}, "method": {"name": "r²SCAN supercell, relaxed in a fixed cell and corrected for its strain", "program": "dft", "known_error": "In pure non-magnetic metals, plain r²SCAN missed 22 measured heats of solution by 0.13 eV on average and up to 0.5, 32 changes of volume by 0.6 Å³ and up to 3.8, with transition metals' the worst, and 18 bindings with a vacancy by 0.07 eV and up to 0.2, and all three heats at saturation were 0.3 to 0.7 eV too high; no compound was checked."}, "notes": ["One atom of Y took the place of one of Sn or Cu in a supercell of 64 atoms that repeats every 10.2 Å, and the atoms were relaxed in the fixed cell. Each of three unlike sites was calculated.", "An element's sites are numbered in the order in which the structure lists them.", "The values leave out spin–orbit coupling.", "The remaining notes are on the crystal's structure and ground state.", "r²SCAN puts grey tin, the reference for Sn, about 0.1 eV per atom too far below white tin, the metal (against the real difference in Mehl et al., arXiv:2010.07168). So a metal's formation energy can be about 0.1 eV too high for each Sn atom, as our fit to measured intermetallics also finds, with a wide scatter. That changes its energy above the hull only where elemental Sn is a competing phase."], "caution": "The crystal's structure or ground state is in some doubt; see the notes after the results.", "values": {"replaces": "Sn", "heat_of_solution_from_its_element_eV": -0.38, "chemical_potential_of_the_replaced_atom_for_that_heat_from_its_element_eV": 0.0, "heat_of_solution_at_saturation_eV": 1.7, "change_of_volume_Å3_per_solute_atom": 8.3}, "structure": {"origin_choice": 2, "cell": {"a": 4.288, "b": 5.46, "c": 4.792}, "sites": [["Cu", "2a", 0.25, 0.25, 0.201], ["Cu", "4e", 0.25, 0.503, 0.6553], ["Sn", "2b", 0.25, 0.75, 0.1578]], "relaxed_in": "r²SCAN", "starting_structure": "a calculated one from the Materials Project"}, "ground_state": {"method": "r²SCAN", "program": "dft", "energy_above_hull_meV_per_atom": 32, "magnetic_order": "none"}, "notes_on_the_results": {"notes": ["Its heat of solution on Sn is −0.38 eV, counted from hcp Y (space group P6_3/mmc, ferromagnetic in r²SCAN, unlike the real metal; the moments lower that metal by about 40 meV per Y atom), so dissolving it gives off heat. By these energies the host lies above a mixture of other phases, and so can't grow in equilibrium. The conditions that those would set stand in for its growth, with a chemical potential, counted from the element at 0 K, of 0.00 eV for Sn. The heat would be 0.15 eV on Cu1 and 0.25 eV on Cu2. At saturation the heat on Sn is 1.70 eV, with chemical potentials, counted from the elements at 0 K, of −2.08 eV for Y and 0.00 eV for Sn, in equilibrium with elemental Cu, elemental Sn and solid Y₃Cu₄Sn₄ from the Materials Project. The higher the heat at saturation, the less dissolves. The host lies 32 meV per atom above its competing phases of other formulas, and is taken as level with them for the chemical potentials, which is a convention: setting them by the host and some of those phases could move a heat by many times that much.", "With the Y on Sn, relaxing moves the nearest atoms: 12 Cu by 0.04 to 0.21 Å outwards. The Y ends 0.11 Å off the site, and as nearest neighbours has 12 Cu at 2.83 to 2.88 Å. By the cell's stress and the host's bulk modulus, each atom of Y would swell the crystal by 8.3 Å³, or 59% of a mean atom's volume. For the fixed cell's strain, 0.02 eV has been taken off its energy there. This state has no moments, and no run started with one on the solute.", "On Cu1 the Y would change the volume by +22.0 Å³, and has 8 Cu at 2.76 to 3.02 Å and 4 Sn at 2.94 to 2.97 Å. On Cu2 it would change the volume by +21.1 Å³, and has 8 Cu at 2.77 to 3.01 Å and 4 Sn at 2.91 to 2.96 Å.", "No site between the atoms was calculated. Each cell was relaxed again after the Y had been pushed 0.3 Å off its place, so that no symmetry could hold it. That gained no more than 0.02 eV. A lower form may still have been missed. Zero-point motion and the entropy of vibrations are left out.", "The remaining notes are on the crystal's structure and ground state.", "Another structure of this formula, one from the Materials Project in space group P6_3/mmc, lies 5 meV per atom below the crystal."]}, "run_times": {"this_property": ["Choice of a supercell: 2 s on 16 vCPUs (Intel Xeon).", "r²SCAN single point (8 atoms, 1,512 k-points): 27 s on 4 vCPUs (Intel Xeon 6975P-C).", "r²SCAN single point, 8 runs: from 12 s (8 atoms, 1,512 k-points) to 4.3 min (64 atoms, 189 k-points) on 16 vCPUs (AMD EPYC), summing to 17 min.", "r²SCAN relaxation in a fixed cell, 9 runs (64 atoms, 3×3×3 k-mesh): from 62 s (4 steps) to 2.6 min (5 steps) on 16 vCPUs (AMD EPYC), summing to 16 min.", "Together these used 8.7 vCPU-hours.", "Its runs, timed or not, include those on the perfect crystal, but not any shared ones behind its elements' energies and its competing phases."]}}